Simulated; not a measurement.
{"formula": "Ba2ScPd3Sb4", "space_group": "P-4m2", "property": "optical response and colour of a metal", "method": {"name": "r²SCAN+rVV10", "program": "dft", "known_error": "In our tests on 21 metals, its reflectance near 633 nm missed the measured one by 4 percentage points in the median, but by 19 to 28 in copper, TiN and AuAl₂, and in an earlier test by 38 in VN."}, "notes": ["The spectrum is that of independent particles, without local fields or spin–orbit coupling. The free electrons' damping isn't calculated, but taken as 0.1 eV. The transitions between bands are smeared by 0.1 eV, and their lifetimes, which would smooth peaks and dips, are left out.", "A reflectance is a flat surface's at normal incidence, and the colour is that of its mirror reflection in daylight. They and ε are means over polarisations. The film is free-standing and has that mean ε, and the sunlight is AM1.5G. The sphere is far smaller than the wavelength, and a value for a range is a mean over photon energy. The dip is the lowest clear local minimum from 390 to 750 nm, and its place is only rough.", "The lowest plasmon is taken as the first energy at which ε₁ rises through zero with an ε₂ under 2, or under 5 if that zero is sharp. The strongest peak of energy loss can lie far higher. Over 8 eV ε₁ often grazes zero, so the plasmon can be many eV wide, and another zero could have counted. Its energy hasn't been tested against measurement."], "structure": {"cell": {"a": 4.709, "c": 11.412}, "sites": [["Ba", "2g", 0, 0.5, 0.2597], ["Sc", "1a", 0, 0, 0], ["Pd", "1b", 0.5, 0.5, 0], ["Pd", "2g", 0, 0.5, 0.6172], ["Sb", "1c", 0.5, 0.5, 0.5], ["Sb", "1d", 0, 0, 0.5], ["Sb", "2g", 0, 0.5, 0.8604]], "relaxed_in": "r²SCAN+rVV10", "starting_structure": "a calculated one from the Alexandria database"}, "values": {"unscreened_plasma_energy_of_free_electrons_eV": 2.81, "least_unscreened_plasma_energy_over_polarisations_eV": 1.26, "polarisation_of_plasmon_and_onset": "across c", "lowest_plasmon_eV": 12.19, "interband_onset_eV": null, "reflectance_percent": {"450 nm": 41, "550 nm": 39, "633 nm": 36, "650 nm": 36}, "permittivity_at_633_nm": {"ε1": 6.0, "ε2": 9.9}, "dip_in_reflectance": {"wavelength_nm": 630, "reflectance_percent": 36}, "interband_ε2": {"0.5 eV": 51, "0.75 eV": 18, "1 eV": 12, "1.25 eV": 10, "1.5 eV": 9.5, "2 eV": 10, "3 eV": 11, "5 eV": 7.7}, "colour_CIELAB": {"L*": 69, "a*": -2, "b*": -2, "C*": 3}, "sunlight_absorbed_by_an_opaque_piece_percent": 54, "daylight_through_a_10_nm_film_percent": 36, "width_of_hyperbolic_range_eV": 0.0, "absorption_of_a_small_sphere_in_water_um2_per_um3": {"400 to 700 nm": 16, "700 to 1350 nm": 9.7}, "mean_interband_ε2_from_800_to_2500_nm": 16}, "ground_state": {"method": "r²SCAN+rVV10", "program": "dft", "energy_above_hull_meV_per_atom": 55, "magnetic_order": "none"}, "notes_on_the_results": {"notes": ["The free electrons' plasma energy is 2.81 eV (3.3 across c and 1.3 along c). The plasmon is given for light polarised across c, where the crystal conducts best. That polarisation's ε₁ first rises through zero at 1.48 eV, but with an ε₂ of 9.1 that is too damped to count as a plasmon. The lowest zero that is sharp, or has little loss, is the plasmon at 12.19 eV.", "Up to 8 eV, the mean ε₂ of the transitions between bands has a local peak of 12 at 2.6 eV. For light polarised across c, the ε₂ of the transitions between bands is already over 1 at 0.3 eV, the lowest energy that is looked at, so no onset is given. A clear window, in which it stays under 1 just above the plasmon, is looked for only where the plasmon lies under 5 eV.", "At 633 nm, depending on the polarisation, it reflects 34% across c and 40% along c, a contrast of 6 points.", "The absorption of a small sphere of it in water has no strong, clear peak between 0.5 and 5 eV, but rises to 54 μm² per μm³ by 5 eV. The sphere's plasmon needs ε₁ near −3.5 and a small ε₂.", "From 0.63 eV to 1.48 eV, ε₁ is negative for one polarisation and positive for another, and that is the widest of several such stretches. But to count as hyperbolic it has to be larger in size than ε₂ in both, and no such range is 0.05 eV wide. Within that stretch it comes nearest at 1.00 eV, where ε is −12 + 13i across c and 9.0 + 11i along c."]}, "run_times": {"this_property": ["r²SCAN+rVV10 single point with independent-particle optics (10 atoms, 256 k-points, 128-point k-mesh for the optics, 174 bands, k·p interpolation between the k-points): 2.5 min on 4 vCPUs (AMD EPYC)."]}}